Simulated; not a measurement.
{"material": "amorphous Ga₀.₇Zr₀.₃O₁.₆₅ on GaN", "family": "amorphous insulators on GaN and silicon carbide", "design": {"channel": "GaN", "host": "Ga", "guest": "Zr", "share": 0.3, "nitrogen": 0}, "what": "one cell of amorphous Ga₀.₇Zr₀.₃O₁.₆₅", "formula": "Ga30Zr13O71", "method": "Quenched from the melt with the learned potential PET-MAD, which also gave the vibrations, and relaxed with its cell in r²SCAN (our DFT code). The gap with vibrations is from one snapshot, so its difference from the gap at rest is noisy. A gap is at Γ. It passes over one filled level for every 20 anions, and up to as many empty ones that are spread over fewer than ten atoms. The optical permittivity is from r²SCAN in VASP.", "check_against_measurements": {"summary": "Barriers for holes were compared with 18 photoemission values from three groups, mostly of simple oxides on GaN. A change of insulator within one group's values was 0.63 eV off, against 1.03 eV for predicting no change, but among the metal oxides alone it was hardly better than predicting no change. Barriers for electrons failed the same check (1.6 eV off, no better than no change), and oxynitrides, the interface's own dipole and the other properties are unchecked.", "properties": {"barrier for holes": {"bar": "missed, with an error in a change of 0.63 eV, where 0.5 was allowed and predicting no change gives 1.03", "least_change_taken_as_resolved": "0.65 eV"}}, "failed": {"barrier for electrons": "an error in a change of 1.63 eV, against a bar of 0.50 and 1.60 for predicting no change"}}, "known_limit": "Against 12 measured cases on GaN and SiC, ten of this method's conduction edges were within about 0.8 eV, as often high as low. MgO's was about 3 eV too low, and that of an oxide of Al and Ti 1.5 eV too high. So a change in the barrier for electrons between insulators was no better than predicting none.", "caveats": ["By our own rule, a cell is partly crystallised if its cations' strongest Bragg peak is over half a perfect crystal's. Glassy ones have 0.15 to 0.4 of it, and some lie between.", "The hybrid's gaps of these glasses can miss those of real films by about 2 eV either way. Silica's is 9.9 eV against a measured 8.9 (Afanas'ev and Stesmans, 2000), and MgO's barriers on GaN are 2.3 eV for holes and 0.1 for electrons, against a measured 1.2 and 2.8 (Supardan and colleagues, 2019)."], "quench_ps": 13.8, "partly_crystallised": false, "density_g_cm3": 4.81, "optical_permittivity_zz": 3.569, "gap_ev": {"r2scan": 3.469, "hse06": 4.586, "dielectric_dependent_pbe0": 5.627, "dielectric_dependent_pbe0_with_vibrations": 5.392}, "cations": {"Ga": {"anions_around": 4.333, "median_bond_angstrom": 1.873}, "Zr": {"anions_around": 6.231, "median_bond_angstrom": 2.151}}, "largest_force_left_ev_angstrom": 0.044, "structure_from_learned_potential": {"lattice_angstrom": [[11.535, 0.0, 0.0], [0.0, 11.535, 0.0], [0.0, 0.0, 11.535]], "sites_fractional": [["O", 0.1097, 0.756, 0.1591], ["O", 0.5827, 0.9765, 0.0288], ["O", 0.9907, 0.7474, 0.4855], ["O", 0.6392, 0.3789, 0.628], ["Ga", 0.2887, 0.3117, 0.7046], ["Ga", 0.1485, 0.5257, 0.5757], ["Ga", 0.6101, 0.0991, 0.121], ["Ga", 0.312, 0.6495, 0.4463], ["O", 0.6947, 0.8386, 0.7257], ["O", 0.9024, 0.711, 0.268], ["O", 0.377, 0.3541, 0.3989], ["Ga", 0.6863, 0.2143, 0.8792], ["O", 0.2861, 0.0851, 0.4515], ["O", 0.2465, 0.8892, 0.8545], ["O", 0.1108, 0.3135, 0.3985], ["Zr", 0.3028, 0.419, 0.0068], ["Ga", 0.0047, 0.6167, 0.8049], ["O", 0.7964, 0.6526, 0.06], ["O", 0.2251, 0.6735, 0.5906], ["Ga", 0.2504, 0.7752, 0.7263], ["O", 0.9644, 0.158, 0.3432], ["Ga", 0.5172, 0.8307, 0.6992], ["O", 0.1762, 0.0028, 0.2046], ["Ga", 0.7293, 0.6786, 0.7188], ["O", 0.9808, 0.4627, 0.8397], ["O", 0.203, 0.531, 0.4251], ["Ga", 0.6869, 0.6006, 0.1598], ["O", 0.7894, 0.4933, 0.2341], ["O", 0.4035, 0.7284, 0.7557], ["O", 0.2361, 0.2123, 0.2386], ["O", 0.1312, 0.7099, 0.815], ["O", 0.0004, 0.6366, 0.9926], ["O", 0.9116, 0.3938, 0.0354], ["Ga", 0.002, 0.3522, 0.7268], ["O", 0.084, 0.1142, 0.5531], ["O", 0.2517, 0.7806, 0.3822], ["O", 0.1315, 0.3477, 0.017], ["O", 0.2803, 0.1483, 0.7154], ["O", 0.9672, 0.1372, 0.0907], ["Ga", 0.1756, 0.4249, 0.3027], ["Zr", 0.9211, 0.7784, 0.1002], ["Ga", 0.8803, 0.0875, 0.2289], ["O", 0.6691, 0.2256, 0.0409], ["Zr", 0.1836, 0.7414, 0.9962], ["O", 0.4118, 0.3979, 0.6547], ["O", 0.9948, 0.9716, 0.7441], ["O", 0.925, 0.2882, 0.599], ["O", 0.7453, 0.0736, 0.8557], ["Ga", 0.136, 0.8169, 0.5015], ["O", 0.4959, 0.955, 0.7898], ["Zr", 0.6256, 0.6817, 0.4321], ["Ga", 0.9094, 0.8558, 0.3817], ["Zr", 0.5545, 0.4075, 0.7785], ["O", 0.9426, 0.494, 0.4291], ["O", 0.6432, 0.503, 0.4313], ["O", 0.5813, 0.3579, 0.2425], ["O", 0.7285, 0.3752, 0.8559], ["Ga", 0.9294, 0.5561, 0.2819], ["Ga", 0.5913, 0.3585, 0.0842], ["O", 0.9095, 0.9279, 0.2286], ["Zr", 0.4991, 0.4158, 0.4967], ["Ga", 0.0588, 0.4909, 0.0501], ["O", 0.7967, 0.3001, 0.4144], ["Ga", 0.9118, 0.6151, 0.5291], ["O", 0.7208, 0.1036, 0.2426], ["O", 0.2143, 0.8955, 0.619], ["O", 0.8213, 0.8762, 0.9995], ["Zr", 0.9353, 0.0902, 0.6372], ["O", 0.1556, 0.3896, 0.6625], ["O", 0.291, 0.4316, 0.1918], ["O", 0.14, 0.0998, 0.9344], ["Ga", 0.2879, 0.1497, 0.8838], ["Ga", 0.7181, 0.2605, 0.5546], ["O", 0.2108, 0.567, 0.0049], ["O", 0.5396, 0.2496, 0.8298], ["Ga", 0.2303, 0.0562, 0.5939], ["O", 0.3726, 0.0723, 0.9852], ["O", 0.9759, 0.2255, 0.8203], ["O", 0.5852, 0.2558, 0.4533], ["O", 0.4372, 0.3208, 0.0686], ["Ga", 0.9988, 0.259, 0.9774], ["Ga", 0.9562, 0.3093, 0.4365], ["Zr", 0.8154, 0.5053, 0.9438], ["Ga", 0.4933, 0.6487, 0.874], ["Ga", 0.0923, 0.0362, 0.0772], ["Ga", 0.5986, 0.1302, 0.3555], ["O", 0.7538, 0.118, 0.6126], ["O", 0.6463, 0.4982, 0.0372], ["O", 0.7624, 0.6441, 0.5684], ["Zr", 0.7068, 0.9372, 0.5455], ["Ga", 0.7067, 0.3981, 0.3298], ["O", 0.7489, 0.8192, 0.4185], ["O", 0.2959, 0.3082, 0.8647], ["Ga", 0.099, 0.96, 0.8546], ["O", 0.0097, 0.5667, 0.6441], ["O", 0.0572, 0.4941, 0.2124], ["O", 0.594, 0.0135, 0.454], ["O", 0.4961, 0.1309, 0.2314], ["O", 0.3403, 0.7871, 0.038], ["Ga", 0.1637, 0.8558, 0.2666], ["Zr", 0.6948, 0.9169, 0.9009], ["O", 0.5601, 0.804, 0.5509], ["O", 0.5628, 0.7776, 0.9301], ["O", 0.4554, 0.5984, 0.47], ["Zr", 0.1468, 0.1237, 0.358], ["O", 0.0576, 0.8929, 0.9984], ["O", 0.8458, 0.6439, 0.8177], ["Zr", 0.4236, 0.9146, 0.9485], ["Zr", 0.3894, 0.281, 0.2422], ["O", 0.4328, 0.5051, 0.9], ["O", 0.6043, 0.6792, 0.2631], ["O", 0.0802, 0.9239, 0.39], ["O", 0.8811, 0.9658, 0.5168], ["O", 0.61, 0.5895, 0.7741]]}, "structure_after_r2scan": {"lattice_angstrom": [[11.591, -0.171, 0.098], [-0.171, 11.281, -0.215], [0.098, -0.215, 11.66]], "sites_fractional": [["O", 0.1368, 0.7646, 0.1539], ["O", 0.5843, 0.9821, 0.0128], ["O", 0.9885, 0.7447, 0.4915], ["O", 0.6339, 0.3769, 0.6303], ["Ga", 0.2851, 0.3152, 0.7106], ["Ga", 0.1455, 0.5142, 0.5644], ["Ga", 0.6088, 0.1021, 0.1162], ["Ga", 0.3132, 0.6469, 0.4439], ["O", 0.711, 0.8475, 0.7234], ["O", 0.9241, 0.7115, 0.267], ["O", 0.3809, 0.3524, 0.3982], ["Ga", 0.688, 0.2199, 0.876], ["O", 0.2777, 0.0888, 0.4531], ["O", 0.2436, 0.8957, 0.8535], ["O", 0.1033, 0.3185, 0.418], ["Zr", 0.3063, 0.4208, 0.0126], ["Ga", 0.0014, 0.6177, 0.7924], ["O", 0.798, 0.659, 0.0666], ["O", 0.2198, 0.6707, 0.5856], ["Ga", 0.2494, 0.7772, 0.7214], ["O", 0.9591, 0.1591, 0.3445], ["Ga", 0.528, 0.8238, 0.7105], ["O", 0.1738, 0.014, 0.2121], ["Ga", 0.7281, 0.6791, 0.7248], ["O", 0.982, 0.4667, 0.8403], ["O", 0.2042, 0.5253, 0.4175], ["Ga", 0.691, 0.6001, 0.1664], ["O", 0.7904, 0.4932, 0.2371], ["O", 0.3972, 0.726, 0.7468], ["O", 0.2221, 0.2351, 0.2527], ["O", 0.1281, 0.7112, 0.8132], ["O", 0.0044, 0.6383, 0.0033], ["O", 0.914, 0.3906, 0.0302], ["Ga", 0.0015, 0.3536, 0.7255], ["O", 0.0783, 0.1153, 0.5627], ["O", 0.2543, 0.7804, 0.3838], ["O", 0.1337, 0.3431, 0.0188], ["O", 0.2756, 0.1483, 0.7178], ["O", 0.9661, 0.1356, 0.0925], ["Ga", 0.1748, 0.4072, 0.2975], ["Zr", 0.9265, 0.7838, 0.1026], ["Ga", 0.8763, 0.0879, 0.2273], ["O", 0.6708, 0.2285, 0.0372], ["Zr", 0.1878, 0.7396, 0.9894], ["O", 0.4108, 0.4003, 0.661], ["O", 0.9872, 0.968, 0.7519], ["O", 0.9182, 0.2879, 0.6026], ["O", 0.7604, 0.0833, 0.8518], ["Ga", 0.1355, 0.8103, 0.5013], ["O", 0.4823, 0.9671, 0.7695], ["Zr", 0.6272, 0.677, 0.4376], ["Ga", 0.915, 0.8539, 0.3856], ["Zr", 0.5527, 0.4116, 0.7824], ["O", 0.935, 0.4902, 0.426], ["O", 0.6421, 0.4969, 0.4348], ["O", 0.5809, 0.3553, 0.2415], ["O", 0.7309, 0.3829, 0.8527], ["Ga", 0.9353, 0.5526, 0.282], ["Ga", 0.5904, 0.3594, 0.0839], ["O", 0.9099, 0.9282, 0.2331], ["Zr", 0.4969, 0.4135, 0.5033], ["Ga", 0.0603, 0.4883, 0.0517], ["O", 0.788, 0.2947, 0.4168], ["Ga", 0.9069, 0.6109, 0.5321], ["O", 0.7175, 0.1055, 0.2346], ["O", 0.2067, 0.896, 0.6208], ["O", 0.8271, 0.8833, 0.0052], ["Zr", 0.9303, 0.0915, 0.6506], ["O", 0.1562, 0.3905, 0.6656], ["O", 0.2986, 0.4372, 0.1928], ["O", 0.1353, 0.1041, 0.9391], ["Ga", 0.2846, 0.1498, 0.883], ["Ga", 0.7071, 0.2544, 0.5543], ["O", 0.2094, 0.5651, 0.0025], ["O", 0.5419, 0.2494, 0.8324], ["Ga", 0.2234, 0.0569, 0.5949], ["O", 0.3661, 0.0758, 0.9851], ["O", 0.9806, 0.2225, 0.8149], ["O", 0.5759, 0.2467, 0.4551], ["O", 0.4376, 0.3175, 0.0692], ["Ga", 0.0031, 0.2506, 0.9738], ["Ga", 0.9459, 0.3098, 0.4422], ["Zr", 0.8215, 0.5079, 0.9476], ["Ga", 0.4686, 0.6611, 0.8799], ["Ga", 0.0945, 0.0398, 0.0835], ["Ga", 0.5935, 0.1225, 0.3501], ["O", 0.747, 0.116, 0.6168], ["O", 0.6505, 0.4995, 0.0399], ["O", 0.7601, 0.6377, 0.5755], ["Zr", 0.7078, 0.9377, 0.5446], ["Ga", 0.7066, 0.3931, 0.3298], ["O", 0.757, 0.8085, 0.4215], ["O", 0.2992, 0.3106, 0.8672], ["Ga", 0.0936, 0.958, 0.8567], ["O", 0.0066, 0.5557, 0.6378], ["O", 0.0592, 0.4821, 0.213], ["O", 0.6044, 0.0015, 0.4394], ["O", 0.4918, 0.1258, 0.2275], ["O", 0.3633, 0.7584, 0.9849], ["Ga", 0.1738, 0.862, 0.2722], ["Zr", 0.7133, 0.9231, 0.8987], ["O", 0.5685, 0.8012, 0.5596], ["O", 0.5679, 0.7951, 0.8868], ["O", 0.4537, 0.5965, 0.4735], ["Zr", 0.1377, 0.1294, 0.3702], ["O", 0.0605, 0.8916, 0.0012], ["O", 0.8461, 0.6469, 0.8205], ["Zr", 0.427, 0.926, 0.924], ["Zr", 0.3905, 0.2827, 0.2409], ["O", 0.434, 0.5064, 0.9083], ["O", 0.6041, 0.6749, 0.2702], ["O", 0.0816, 0.9213, 0.3934], ["O", 0.8827, 0.9676, 0.5212], ["O", 0.6002, 0.5953, 0.7744]]}, "run_times": ["r²SCAN and HSE06 on the channel's crystal in our DFT code (4 atoms): 11 s on 16 vCPUs (Intel Xeon).", "melt, quench and vibrations of the glass with PET-MAD, 6 runs (114 atoms): 2,698 to 2,878 s each on 4 vCPUs (AMD EPYC).", "r²SCAN relaxation of the glass in our DFT code, 6 runs (114 atoms): 90 to 799 s each on 16 vCPUs (AMD EPYC, Intel Xeon).", "levels of the glass in our DFT code, once with HSE06 and twice with dielectric-dependent PBE0, 6 runs (114 atoms): 331 to 737 s each on 16 vCPUs (AMD EPYC, Intel Xeon).", "melt and quench of the insulator on the channel with PET-MAD, 10 runs (299 atoms): 1,353 to 1,959 s each on 16 vCPUs (AMD EPYC).", "r²SCAN relaxation of the stack in our DFT code, 10 runs (389 atoms): 362 to 1,018 s each on 16 vCPUs (Intel Xeon)."]}